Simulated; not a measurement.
{"formula": "Rh2Pd4Pt5", "space_group": "C2/m", "property": "relaxed structure and formation energy", "method": {"name": "r²SCAN", "program": "dft", "known_error": "On alloys and other crystals with few anions or none in our tests, it missed measured formation enthalpies by 0.05 eV per atom and volumes by 1.5% on average. Its competing phases and elements may have used any of our builds. Put on one zero, their energies agreed within 0.13 meV per atom in nine of ten, but about one magnetic run in fifty ended in another state."}, "notes": ["A learned potential took the relaxation's first steps, and DFT finished it. No distortion of lower symmetry was looked for, except any that an order of spins or orbitals brings, so the crystal may be unstable against one.", "The values with spin–orbit coupling rest on a further run, with no atom moved and the spins started along c. All the others leave it out.", "The hull is built from a list of measured and predicted phases of these elements, in the same method. Most of those were relaxed by a learned potential and then loosely by DFT, which in a few left the potential's cell as it was.", "In our tests the cohesive energies of 22 transition metals missed by 0.4 eV per atom on average, and a compound carries its elements' errors in proportion.", "The states at the Fermi level are averaged over about 0.1 eV.", "A label such as Pd1 counts that element's sites, in the structure's order.", "The formation energy is relative to fcc Rh, fcc Pd (ferromagnetic in r²SCAN, unlike the real metal; the moments lower that metal by about 10 meV per Pd atom) and fcc Pt.", "Our list of phases has no other structure of this formula, so none was compared.", "The magnetic orders were compared without spin–orbit coupling, which is strong on Rh, and can change which is lowest.", "r²SCAN can give a metal moments that are too large, or that the real one lacks, and can choose the wrong order."], "structure": {"cell": {"a": 8.708, "b": 3.91, "c": 10.025, "beta": 105.42}, "sites": [["Rh", "4i", 0.0915, 0, 0.6328], ["Pd", "4i", 0.1819, 0, 0.2742], ["Pd", "4i", 0.4537, 0, 0.1856], ["Pt", "2a", 0, 0, 0], ["Pt", "4i", 0.2733, 0, 0.9094], ["Pt", "4i", 0.3651, 0, 0.5446]], "relaxed_in": "r²SCAN", "before_relaxation": {"source": "a calculated one from the Alexandria database", "space_group": "C2/m", "cell": {"a": 8.805, "b": 3.922, "c": 10.07, "beta": 105.24}, "sites": [["Rh", "4i", 0.0902, 0, 0.6319], ["Pd", "4i", 0.1808, 0, 0.2741], ["Pd", "4i", 0.4523, 0, 0.1849], ["Pt", "2a", 0, 0, 0], ["Pt", "4i", 0.2736, 0, 0.9083], ["Pt", "4i", 0.3643, 0, 0.5441]]}}, "values": {"formation_energy_eV_per_atom": -0.016, "energy_above_hull_meV_per_atom": 20, "cohesive_energy_eV_per_atom": 5.08, "band_gap_eV": 0.0, "states_at_fermi_level_per_eV_per_atom": 1.13, "unenhanced_sommerfeld_coefficient_mJ_per_K2_per_mol_of_atoms": 2.66, "density_g_per_cm3": 16.22, "volume_Å3_per_atom": 14.96, "magnetic_order": "ferromagnetic", "kind_of_order_is_decided_in_this_method": true, "net_moment_μB_per_formula_unit": 6.03, "formation_energy_with_spin_orbit_eV_per_atom": -0.017, "band_gap_with_spin_orbit_eV": 0.0, "states_at_fermi_level_with_spin_orbit_per_eV_per_atom": 1.22, "dimensions_of_bonding": 3, "is_polar": false, "nearest_neighbours_Å": {"Rh–Rh": 2.71, "Pt–Pt": 2.73, "Pd–Pd": 2.74}, "neighbours": {"Rh": "1 Rh at 2.71 Å, 6 Pt (2 at 2.74, 3 at 2.75 and 1 at 2.80 Å) and 5 Pd (2 at 2.76, 2 at 2.77 and 1 at 2.78 Å) [cuboctahedron]", "Pd1": "3 Pd (1 at 2.74 and 2 at 2.76 Å), 6 Pt (1 at 2.76, 2 at 2.77 and 3 at 2.78 Å) and 3 Rh (2 at 2.76 and 1 at 2.78 Å) [cuboctahedron]", "Pd2": "3 Pd (1 at 2.74 and 2 at 2.76 Å), 7 Pt at 2.75 to 2.80 Å and 2 Rh at 2.77 Å [cuboctahedron]", "Pt1": "6 Pt at 2.76 Å and 6 Pd (2 at 2.78 and 4 at 2.80 Å) [cuboctahedron]", "Pt2": "5 Pt (3 at 2.76 and 2 at 2.77 Å), 6 Pd at 2.76 to 2.80 Å and 1 Rh at 2.80 Å [cuboctahedron]", "Pt3": "3 Pt (1 at 2.73 and 2 at 2.77 Å), 5 Rh (2 at 2.74 and 3 at 2.75 Å) and 4 Pd (1 at 2.75, 1 at 2.76 and 2 at 2.77 Å) [cuboctahedron]"}, "lowest_mixture_of_other_formulas": [{"formula": "PdPt", "space_group": "R-3m", "share_of_atoms": 0.727, "formation_energy_eV_per_atom": -0.04, "structure_is_from": "the Materials Project"}, {"formula": "Rh3Pt", "space_group": "I4/mmm", "share_of_atoms": 0.182, "formation_energy_eV_per_atom": -0.023, "structure_is_from": "the Materials Project"}, {"formula": "RhPt", "space_group": "I4_1/amd", "share_of_atoms": 0.091, "formation_energy_eV_per_atom": -0.029, "structure_is_from": "Alexandria"}], "energy_above_that_mixture_meV_per_atom": 20}, "run_times": {"relaxation_and_ground_state": ["The learned potential PET-MAD, first guess at the structure, which DFT may not use (11 atoms): 10 s on 4 vCPUs (Intel Xeon).", "r²SCAN single point, 2 runs (11 atoms): 10 s (200 k-points, light settings) and 33 s (60 k-points, spin-polarised) on 4 vCPUs.", "r²SCAN single point, 24 runs (spin-polarised): from 13 s (11 atoms, 200 k-points, light settings) to 1.8 min (22 atoms, 392 k-points) on 16 vCPUs, summing to 16 min.", "r²SCAN relaxation, 3 runs (spin-polarised): from 51 s (11 atoms, 288 k-points, 5 steps) to 1.8 min (22 atoms, 144 k-points, 6 steps) on 16 vCPUs, summing to 3.6 min.", "r²SCAN single point, 2 runs (22 atoms, 100 k-points, spin-polarised, light settings): 2.4 to 2.6 min each on 16 vCPUs (Intel Xeon).", "r²SCAN single point with band energies (11 atoms, 784 k-points, bands at 420 k-points, spin-polarised): 60 s on 16 vCPUs (AMD EPYC).", "r²SCAN single point with density of states (11 atoms, 144 k-points, 1,152-point k-mesh for the density of states, spin-polarised): 20 s on 16 vCPUs (AMD EPYC).", "r²SCAN+SOC single point with density of states (11 atoms, 144 k-points, 1,152-point k-mesh for the density of states): 54 s on 16 vCPUs (AMD EPYC).", "Together these used 7.3 vCPU-hours."]}}